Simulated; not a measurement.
{"formula": "Sc2Zr3Al3", "space_group": "Pm", "property": "orbital make-up of the electronic states", "method": {"name": "r²SCAN, with Löwdin's projections of the states", "program": "our DFT code", "known_error": "In our tests on 61 crystals, our DFT code and VASP agreed within 0.05 eV on a centre and 1 point on a share nine times in ten, but another choice of orbitals often changes a share by 10 to 60% of itself, and typically moves a centre by 0.1 eV, or by 0.3 for an early metal's d and 0.7 for a metal's p."}, "notes": ["Our DFT code projects the states on free atoms' orbitals, made orthogonal by Löwdin's method, and our own script averages over energy, so counts and shares are approximate.", "A shell's centre is the mean energy of the middle 80% of its filled states, over all its element's atoms, and its marks are the means around their 10% and 90% points. Its count includes its share of the bonds, so a formally empty shell has one too.", "Energies are from the Fermi level, and states are counted down to −17 eV. A shell may have gaps between its marks, so its centre is a mean and needn't be a level. Weight in a distant band can pull a mark far out, and the centre too.", "Densities of states are of both spins, and are converged to about 5%, except beside narrow peaks and in dips. Those at the Fermi level are averaged over about 0.1 eV, so beside a steep edge they take in its tail.", "The rest of the states lies in shells that aren't named, such as most elements' outer s, or in no orbital, as between the atoms. Most metals' empty p shells aren't projected on, so their neighbours' counts and shares take in part of that weight.", "The d shell of Sc is wide enough to take in part of the neighbours' states, so its weight in the filled states and at the Fermi level can be too high.", "The remaining notes are on the crystal's structure and ground state.", "r²SCAN can give a metal moments that are too large, or that the real one lacks, and can choose the wrong order."], "values": {"filled_shells": {"Sc 3d": {"electrons_per_atom": 1.8, "centre_eV": -1.39, "lower_mark_eV": -4.0, "upper_mark_eV": -0.3}, "Zr 4d": {"electrons_per_atom": 3.2, "centre_eV": -1.46, "lower_mark_eV": -3.9, "upper_mark_eV": -0.3}, "Al 3p": {"electrons_per_atom": 2.4, "centre_eV": -2.09, "lower_mark_eV": -4.6, "upper_mark_eV": -0.6}}, "states_at_the_fermi_level_per_eV_per_atom": 0.6, "mean_states_per_eV_per_atom_in_ranges_from_the_fermi_level": {"−1.5 to 0 eV": 0.87, "−0.3 to 0 eV": 0.65, "0 to 0.3 eV": 0.72, "0 to 1.5 eV": 0.8}, "shares_at_the_fermi_level_percent": {"Zr 4d": 49, "Sc 3d": 29, "Al 3p": 15, "the rest": 7}, "states_at_the_fermi_level_per_eV_per_atom_of_its_element": {"Sc 3d": 0.7, "Zr 4d": 0.78, "Al 3p": 0.24}}, "structure": {"cell": {"a": 5.946, "b": 4.886, "c": 6.021, "beta": 110.35}, "sites": [["Sc", "1a", 0, 0, 0], ["Sc", "1b", 0.2492, 0.5, 0.7594], ["Zr", "1a", 0.4792, 0, 0.4928], ["Zr", "1a", 0.9619, 0, 0.4821], ["Zr", "1b", 0.6924, 0.5, 0.2438], ["Al", "1a", 0.5002, 0, -0.0017], ["Al", "1b", 0.1863, 0.5, 0.2591], ["Al", "1b", 0.7559, 0.5, 0.747]], "relaxed_in": "r²SCAN", "starting_structure": "a calculated one from the Open Quantum Materials Database"}, "ground_state": {"method": "r²SCAN", "program": "our DFT code", "energy_above_hull_meV_per_atom": 98, "magnetic_order": "antiferromagnetic"}, "notes_on_the_results": {"notes": ["Within 1.5 eV of the Fermi level the density of states, per eV and atom and averaged over about 0.1 eV, is highest (1.18) at −0.50 eV. It stays above half of that from −1.18 to +0.47 eV. Within 1.5 eV of the Fermi level it is lowest (0.43) at +0.60 eV."]}, "run_times": {"this_property": ["Our DFT code, r²SCAN single point with density of states (16 atoms, 168 k-points, 924-point k-mesh for the density of states, spin-polarised): 5.9 min on 16 vCPUs (Intel Xeon)."]}}